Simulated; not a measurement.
{"formula": "Cs2KCuF6", "space_group": "Fm-3m", "property": "band gap", "method": {"name": "HSE06, without phonons or spin–orbit coupling", "program": "dft", "known_error": "In our tests on 44 magnetic insulators of 3d metals, HSE06 missed the measured gap, mostly an edge of absorption, by 0.7 eV on average, and was usually too wide."}, "notes": ["Whether the gap is direct is judged in the zone of the magnetic cell, which is twice as large as the crystal's primitive cell and folds its bands.", "Excitations within a partly filled d shell can absorb light far below this gap.", "The remaining notes are on the crystal's structure and ground state.", "r²SCAN can choose the wrong magnetic order, or give one to a crystal that really has none."], "values": {"band_gap_eV": 4.32, "gap_type": "direct", "least_direct_gap_eV": 4.32}, "structure": {"cell": {"a": 8.947}, "sites": [["Cs", "8c", 0.25, 0.25, 0.25], ["K", "4a", 0, 0, 0], ["Cu", "4b", 0.5, 0.5, 0.5], ["F", "24e", 0.2874, 0, 0]], "relaxed_in": "r²SCAN", "starting_structure": "a calculated one from the Materials Project"}, "ground_state": {"method": "r²SCAN", "program": "dft", "energy_above_hull_meV_per_atom": 0, "band_gap_eV": 2.31, "magnetic_order": "antiferromagnetic"}, "run_times": {"this_property": ["HSE06 single point with band energies (20 atoms, 25 k-points, bands at 3 k-points, spin-polarised): 42 s on 16 vCPUs (AMD EPYC)."]}}